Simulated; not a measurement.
{"formula": "CoCr2O4", "space_group": "Fd-3m", "property": "the electronic and static permittivities, Born charges and optical vibrations at Γ", "method": {"name": "the dielectric response, starting from the crystal as relaxed in revPBE+D3", "program": "our DFT code", "run_in": "revPBE+D3", "as_run": ["Our DFT code calculated the response to a field and the vibrations at Γ by perturbation theory in revPBE+D3, for the relaxed crystal, in its magnetic order and averaged over that order's domains."], "by_quantity": ["birefringence: revPBE+D3, of the electrons alone, at long wavelengths; in size", "refractive index: revPBE+D3, of the electrons alone, at long wavelengths"], "in_general": "Perturbation theory gives the electronic permittivity and, except in most magnets, the Born charges. Where it can't take the ground state's functional, another stands in. Harmonic vibrations give the ions' part. Against measurements, r²SCAN's electronic permittivity was typically 5% off (HSE06's 2%), at worst 31% high or 66% low, and the top frequency 3%. Across 120 crystals, r²SCAN's static permittivity was typically 4% off below 20, and 21% above. Our DFT code gives the electrons' response and force constants. A repeat uses VASP. Our own scripts take slopes where runs give only forces or Berry phases, impose symmetry and sum rules, find the modes, and apply Gonze and Lee's formulas.", "caveats": ["In our tests r²SCAN's ε∞ was 7% above measurement in GaAs, but 29% in Cu₂O, whose band edge has d states."]}, "notes": ["Our DFT code calculated the response to a field and the vibrations at Γ by perturbation theory in revPBE+D3, for the relaxed crystal, in its magnetic order and averaged over that order's domains."], "caution": "Some of these results are doubtful; see the notes after them.", "values": {"electronic_permittivity": 10.34, "static_permittivity": 16.5, "refractive_index": 3.216, "birefringence": 0, "lowest_optical_vibration_at_Γ_in_cm⁻¹": 182, "highest_vibration_at_Γ_without_the_longitudinal_shift_in_cm⁻¹": 636, "highest_vibration_at_Γ_with_the_longitudinal_shift_in_cm⁻¹": 636}, "structure": {"origin_choice": 2, "cell": {"a": 8.304}, "sites": [["Co", "8a", 0.125, 0.125, 0.125], ["Cr", "16d", 0.5, 0.5, 0.5], ["O", "32e", 0.2605, 0.2605, 0.2605]], "relaxed_in": "revPBE+D3", "starting_structure": "a measured one from the Crystallography Open Database"}, "notes_on_the_results": {"notes": ["Electronic permittivity ε∞, with the ions held: 10.34. Well below the gap and above the vibrations, the mean gives a refractive index of 3.216. In revPBE+D3, whose gaps are usually too narrow, the least direct gap is only 0.68 eV, so the index and the figures that follow from it may be too large. In our tests r²SCAN's ε∞ was 7% above measurement in GaAs, but 29% in Cu₂O, whose band edge has d states.", "Born charges in e, as means over directions: Co +2.45, Cr +3.17 (principal values +2.65, +2.65 and +4.23), O −2.20.", "Static permittivity, with the ions free and the cell held: 16.5. Of the 6.14 that the ions add to the mean, 4.45 comes from the vibration at 453 cm⁻¹ (kinetic energy 65% O and 35% Cr), 0.74 from that at 182 cm⁻¹ (50% Co, 34% Cr and 16% O) and 0.59 from that at 581 cm⁻¹ (81% O and 18% Cr). The polar vibrations' mean frequency, weighted by what each adds and taken over inverse squares, is 354 cm⁻¹.", "Optical vibrations at Γ, without the longitudinal shift, in cm⁻¹: 182* (×3), 187 (×3), 187 (×3), 276 (×2), 348* (×3), 409, 410 (×3), 429 (×3), 432 (×2), 453* (×3), 462 (×2), 486 (×3), 570 (×3), 581* (×3), 619, 636. Those marked * are infrared-active. The lowest one's kinetic energy is 50% Co, 34% Cr and 16% O, and the highest one's 100% O. With the field that a long polar wave brings, the polar vibrations reach 615 cm⁻¹ at most, so the highest frequency is still the 636 of one that isn't polar."], "on_the_method": {"caveats": ["In revPBE+D3, whose gaps are usually too narrow, the least direct gap is only 0.68 eV, so the index and the figures that follow from it may be too large.", "D3's coefficients change steeply with this crystal's size, which may have given it a false cell, energy, modulus or magnetic order."]}}, "run_times": {"this_calculation": ["Our DFT code, revPBE+D3 DFPT Γ-point phonons, permittivity and Born charges with their ground state (14 atoms, 7×7×7 k-mesh, 8×8×8 k-mesh for the field's response in a reduced basis, spin-polarised): 12 min on 16 vCPUs (Intel Xeon)."]}}